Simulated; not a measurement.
{"formula": "K2CrPN4", "space_group": "I-4", "property": "relaxed structure and formation energy", "method": {"name": "r²SCAN", "program": "dft", "known_error": "On magnetic metals in our tests, it missed measured formation enthalpies by 0.08 eV per atom and volumes by 2% on average. Its competing phases and elements may have used any of our builds. Put on one zero, their energies agreed within 0.13 meV per atom in nine of ten, but about one magnetic run in fifty ended in another state."}, "notes": ["A learned potential took the relaxation's first steps, and DFT finished it. No distortion of lower symmetry was looked for, except any that an order of spins or orbitals brings, so the crystal may be unstable against one.", "The hull is built from a list of measured and predicted phases of these elements, in the same method. Most of those were relaxed by a learned potential and then loosely by DFT, which in a few left the potential's cell as it was.", "In our tests the cohesive energies of 22 transition metals missed by 0.4 eV per atom on average, and a compound carries its elements' errors in proportion.", "A label such as K1 counts that element's sites, in the structure's order.", "Our list of phases has no other structure of this formula, so none was compared.", "r²SCAN can give a metal moments that are too large, or that the real one lacks, and can choose the wrong order."], "caution": "Some of these results are doubtful; see the notes after them.", "structure": {"cell": {"a": 5.435, "c": 7.714}, "sites": [["K", "2a", 0, 0, 0], ["K", "2c", 0, 0.5, 0.25], ["Cr", "2b", 0, 0, 0.5], ["P", "2d", 0, 0.5, 0.75], ["N", "8g", 0.0627, 0.2609, 0.6307]], "relaxed_in": "r²SCAN", "before_relaxation": {"source": "a calculated one from the Open Quantum Materials Database", "space_group": "I-4", "cell": {"a": 5.439, "c": 7.679}, "sites": [["K", "2a", 0, 0, 0], ["K", "2c", 0, 0.5, 0.25], ["Cr", "2b", 0, 0, 0.5], ["P", "2d", 0, 0.5, 0.75], ["N", "8g", 0.0721, 0.2613, 0.6309]]}}, "values": {"formation_energy_eV_per_atom": -0.604, "energy_above_hull_meV_per_atom": 31, "cohesive_energy_eV_per_atom": 4.07, "band_gap_eV": 0.0, "states_at_fermi_level_per_eV_per_atom": 0.07, "unenhanced_sommerfeld_coefficient_mJ_per_K2_per_mol_of_atoms": 0.18, "density_g_per_cm3": 3.17, "volume_Å3_per_atom": 14.24, "magnetic_order": "ferromagnetic", "kind_of_order_is_decided_in_this_method": true, "net_moment_μB_per_formula_unit": 1.0, "dimensions_of_bonding": 3, "is_polar": false, "nearest_neighbours_Å": {"P–N": 1.63, "Cr–N": 1.77, "K–N": 2.89}, "neighbours": {"K1": "8 N (4 at 2.89 and 4 at 3.20 Å) [4 more N at 3.47 Å]", "K2": "8 N (4 at 2.92 and 4 at 3.23 Å) [4 more N at 3.49 Å]", "Cr": "4 N at 1.77 Å [CrN₄ tetrahedron]", "P": "4 N at 1.63 Å", "N": "1 P at 1.63 Å, 1 Cr at 1.77 Å (P–N–Cr 157°) and 4 K at 2.89 to 3.23 Å"}, "shortest_distances_of_other_pairs_Å": {"K–K": 3.33, "K–Cr": 3.33, "K–P": 3.33}, "lowest_mixture_of_other_formulas": [{"formula": "KCrN2", "space_group": "Pnma", "share_of_atoms": 0.5, "formation_energy_eV_per_atom": -0.561, "structure_is_by_analogy": true}, {"formula": "KPN2", "space_group": "I-42d", "share_of_atoms": 0.5, "formation_energy_eV_per_atom": -0.708, "structure_is_by_analogy": true}], "energy_above_that_mixture_meV_per_atom": 31}, "notes_on_the_results": {"notes": ["The states at the Fermi level are averaged over about 0.1 eV. Its bands overlap so little that this average may be what gives it most of them, so they and the Sommerfeld coefficient are only rough.", "Through its 4 N, Cr shares corners with 4 P. Through its 4 N, P shares corners with 4 Cr. That count leaves out K.", "The formation energy is relative to bcc K, antiferromagnetic bcc Cr, black P (measured enthalpies usually start from red P or else from white P, which lies higher) and N₂ molecules.", "The Cr ions lie on a symmetry axis and, by a rough count from the net moment, may have their d level partly filled, and no run started from a Jahn–Teller distortion that alternates from ion to ion. So r²SCAN could have missed a gap that needs such a distortion, or an order of the orbitals or charges.", "It has no gap, as the valence and conduction bands overlap, by at least 0.17 eV.", "Its bands, in r²SCAN, touch or overlap only slightly, and that functional can close a real gap."]}, "run_times": {"relaxation_and_ground_state": ["The learned potential PET-OMat, first guess at the structure, which DFT may not use (8 atoms): 11 s on 4 vCPUs (AMD EPYC).", "r²SCAN single point, 7 runs: from 13 s (8 atoms, 300 k-points, light settings) to 36 s (16 atoms, 108 k-points, spin-polarised, light settings) on 4 vCPUs (Intel Xeon), summing to 2.8 min.", "r²SCAN single point, 10 runs (spin-polarised): from 11 s (16 atoms, 150 k-points, light settings) to 63 s (32 atoms, 128 k-points, light settings) on 16 vCPUs, summing to 4.2 min.", "r²SCAN relaxation, 6 runs (spin-polarised): from 22 s (8 atoms, 7×7×7 k-mesh, 5 steps) to 4.1 min (32 atoms, 84 k-points, 16 steps) on 16 vCPUs, summing to 8.8 min.", "r²SCAN single point with band energies, 6 runs (8 atoms, 9×9×9 k-mesh, spin-polarised): from 6 s (bands at 15 k-points) to 33 s (bands at 935 k-points) on 16 vCPUs, summing to 1.9 min.", "Together these used 4.2 vCPU-hours."]}}